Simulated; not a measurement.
{"material": "amorphous Si₆₄N₂₁H₈O₇ at 2.140 g/cm³", "nominal_atomic_percent": {"H": 8.0, "N": 21.0, "O": 7.0, "Si": 64.0}, "how_its_cells_were_made": "Learned potentials (NEPs) cooled 6 melts of about 107 atoms (starting temperature 3200 to 3700 K) at 7.4 to 30 K/ps, at the stated density. Of several coolings of each, the amorphous one of lowest energy was annealed by the learned potential PET-MAD. The amorphous ones were 6 from NEP89. VASP, in r²SCAN+rVV10 without spin, then relaxed each glass's atoms at 0 K. Springs hindered gas molecules from forming while it was hot, and O from bonding to C or H. The density is an input. So fast a quench leaves far more dangling bonds than a real film has, and the composition may really crystallise or unmix.", "cell": "Number 4 of 6. One cell's values scatter about the glass's.", "atoms_in_the_cell": {"H": 9, "N": 23, "O": 8, "Si": 70}, "structure": {"method": "A learned potential's quench, last relaxed in r²SCAN+rVV10 by our DFT code.", "cubic_cell_side_angstrom": 12.346, "positions_angstrom": {"H": [[7.71, 6.54, 4.45], [6.68, 7.73, 2.74], [5.94, 5.24, 6.11], [8.0, 7.0, 11.79], [5.44, 5.69, 3.9], [1.33, 4.25, 0.02], [6.17, 5.83, 0.9], [11.75, 5.77, 1.99], [5.97, 5.78, 10.53]], "N": [[3.62, 4.93, 8.33], [2.28, 9.19, 2.42], [6.13, 8.68, 0.36], [1.71, 6.68, 1.06], [6.53, 11.52, 9.63], [0.78, 8.52, 10.44], [7.99, 9.39, 10.69], [7.3, 0.1, 12.22], [4.69, 11.0, 11.84], [3.42, 10.92, 4.55], [5.36, 4.98, 3.18], [11.88, 8.44, 1.65], [3.82, 4.81, 0.62], [5.34, 8.93, 10.05], [2.32, 6.1, 10.77], [10.59, 9.12, 11.5], [3.3, 8.51, 12.08], [4.29, 7.27, 2.01], [10.59, 10.84, 1.38], [5.07, 9.9, 2.64], [3.11, 11.87, 1.88], [8.82, 8.75, 1.23], [7.04, 9.4, 7.81]], "O": [[11.32, 4.63, 5.12], [9.16, 5.1, 9.7], [10.41, 5.56, 7.43], [8.67, 7.32, 8.18], [11.71, 6.7, 11.98], [0.13, 6.69, 6.33], [10.89, 7.13, 9.54], [10.1, 7.0, 5.15]], "Si": [[2.39, 7.86, 10.69], [0.55, 9.6, 2.54], [8.44, 3.83, 10.56], [3.44, 0.04, 7.96], [10.91, 0.93, 8.67], [2.85, 7.93, 1.34], [4.2, 1.48, 11.41], [2.15, 5.27, 9.25], [8.79, 1.63, 9.55], [12.23, 11.51, 1.3], [8.13, 2.44, 2.38], [7.25, 0.25, 8.38], [4.84, 9.27, 11.69], [0.67, 10.21, 9.84], [1.92, 0.81, 6.39], [9.3, 3.7, 0.51], [9.53, 10.27, 10.65], [6.75, 9.77, 9.52], [10.47, 9.21, 0.87], [10.57, 1.26, 5.82], [3.39, 1.92, 9.32], [2.29, 5.38, 0.02], [7.04, 11.69, 5.05], [11.63, 1.28, 2.02], [1.56, 6.43, 7.11], [12.25, 1.47, 10.59], [5.47, 0.25, 6.7], [6.13, 4.28, 10.48], [3.02, 4.61, 6.66], [3.44, 10.46, 2.86], [8.59, 7.69, 4.85], [6.03, 3.41, 3.62], [6.56, 10.88, 2.87], [11.57, 7.84, 10.83], [11.68, 10.34, 4.57], [1.32, 2.96, 6.98], [10.24, 10.1, 6.66], [10.94, 10.88, 8.79], [2.54, 10.34, 8.45], [1.3, 3.03, 9.36], [8.41, 9.33, 2.89], [3.28, 11.93, 0.09], [4.91, 5.69, 1.67], [11.05, 5.98, 5.99], [0.14, 0.1, 5.11], [1.02, 11.81, 11.55], [6.9, 0.53, 1.54], [8.83, 12.03, 6.54], [5.91, 12.14, 11.18], [0.85, 1.85, 3.59], [2.92, 8.34, 7.07], [6.11, 10.23, 6.55], [3.62, 0.36, 4.91], [4.84, 3.66, 8.54], [8.96, 0.19, 11.48], [4.85, 3.49, 0.0], [8.42, 8.54, 7.1], [5.6, 8.39, 1.98], [3.89, 8.62, 9.13], [3.11, 1.1, 2.73], [7.76, 8.41, 12.17], [12.32, 6.85, 1.16], [5.26, 3.89, 6.06], [11.98, 3.14, 5.36], [9.77, 6.25, 8.76], [9.98, 11.08, 3.04], [4.01, 9.83, 5.77], [5.1, 2.08, 1.94], [9.77, 1.07, 3.49], [10.6, 1.82, 12.33]]}}, "density": {"method": "It's an input.", "g_per_cm3": 2.14}, "pressure": {"method": "The static pressure at that density, in r²SCAN+rVV10 by our DFT code.", "known_error": "It was within 1.5 GPa of VASP's in 19 films. It depends on the quench, and isn't a prediction of a deposited film's stress.", "gpa": -3.4}, "thermal_conductivity": {"method": "Calculated by the harmonic theory of Allen and Feldman, in r²SCAN+rVV10 without spin, by our plane-wave PAW DFT code. That relaxed the cell's atoms again at its volume, to 0.003 eV/Å, and found its force constants by perturbation theory, at 500 eV and the k-point (¼, ¼, ¼). They were interpolated to 4×4×4 wavevectors. The long-ranged forces of the Born charges are left out in this cell, where the filled and empty levels at that k-point, which may be a defect's, lie within 0.5 eV, and the levels there are smeared by 0.05 eV. A mode's diffusivity sums its couplings to the others by the heat flux, and we gave that sum's delta function a Gaussian's standard deviation of 1.2 meV, which is four spacings of the lower half of the modes. The modes have Bose–Einstein statistics, and the structure is frozen at every temperature. Anharmonicity, the long free paths of sound waves, any electrons' heat and a film's interfaces are left out.", "known_error": "It failed its check, and can read far too low. For 17 films of silicon nitride, silicon and carbon at room temperature, it gave a median 0.7 of the measured value, and 0.4 to 1.0 for eight in ten. It told them apart no better than one constant does. Hydrogenated silicon came out at a third of the measured value, and a bulk diamond-like carbon at under a tenth. Three carbon films read 0.8 to 1.5 at room temperature, and 0.4 to 0.9 at 100 K.", "at_300_k_w_per_m_k": 0.632, "along_x_y_and_z_at_300_k_w_per_m_k": [0.7, 0.585, 0.612], "by_temperature_w_per_m_k": {"100 K": 0.347, "150 K": 0.475, "200 K": 0.553, "250 K": 0.601, "300 K": 0.632, "400 K": 0.669, "500 K": 0.689, "600 K": 0.7}}, "run_times": ["r²SCAN+rVV10 relaxation, perturbation theory and Allen–Feldman sums in our DFT code (110 atoms): 1,757 s on 16 vCPUs (AMD EPYC)."]}